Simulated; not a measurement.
{"formula": "Pt2Sn3", "space_group": "P6_3/mmc", "property": "surface energy and work function", "of": {"face": "(1 0 -1 1)", "terminations": ["Pt, with Sn at 0.78 Å beneath it as cut", "2 Sn, with Pt at 0.80 Å beneath it as cut"]}, "method": {"name": "r²SCAN on a slab", "program": "dft", "known_error": "In our r²SCAN tests, work functions were 0.2 eV too low on average and up to 0.7 (37 faces of 16 crystals), and five elements' mean surface energies within 21% of measurement; compounds' are untested."}, "notes": ["The surface stress is rough: in our test on one face of a metal, it went from 0.8 to 1.9 N/m with the mesh and the thickness.", "The cut isn't flat, but goes round some atoms.", "The cut breaks 15.1 Pt–Sn (2.69 to 2.88 Å), 15.1 Sn–Sn (3.14 to 3.44 Å) and 1.7 Pt–Pt (2.80 Å) bonds per nm², for the two new faces together.", "The slab's two sides differ, so its energy and stress are their means, and any pair of numbers is in the order of the terminations.", "The slab is bare and stoichiometric. A learned potential (PET-OMat) chose its cut and starting positions, from which r²SCAN relaxed it, with its middle held. A reconstruction may have been missed, and no other thickness was tried.", "The values leave out spin–orbit coupling."], "values": {"mean_surface_energy_J_per_m2": 0.92, "work_function_eV": [4.58, 4.51], "mean_tensile_surface_stress_averaged_over_directions_N_per_m": 1.1, "outer_atoms_move_out_from_slab_middle_A": [{"Pt": -0.39}, {"Sn": {"least": -0.3, "greatest": 0.16}}]}, "structure": {"cell": {"a": 4.368, "c": 13.068}, "sites": [["Pt", "4f", "1/3", "2/3", 0.1428], ["Sn", "2b", 0, 0, 0.25], ["Sn", "4f", "1/3", "2/3", 0.5714]], "relaxed_in": "r²SCAN", "starting_structure": "a measured one from the Crystallography Open Database", "slab": {"atoms": 30, "thickness_A": 10.9, "surface_cell": {"a": 4.37, "b": 13.78, "gamma": 80.9}}}, "ground_state": {"method": "r²SCAN", "program": "dft", "energy_above_hull_meV_per_atom": 0, "magnetic_order": "none"}, "notes_on_the_results": {"notes": ["Another cut of this face gives 0.99 J/m², as the mean of its two sides."]}, "run_times": {"this_property": ["The learned potential PET-OMat, first guess at the structure, which DFT may not use (10 atoms): 11 s on 4 vCPUs (AMD EPYC).", "The learned potential PET-OMat, screening and relaxations of candidate slabs, 3 runs (at most 112 atoms): from 25 s (1 face) to 3.1 min (14 faces) on 16 vCPUs, summing to 4.8 min.", "r²SCAN relaxation in a fixed cell, 4 runs (cell with vacuum): from 21 s (10 atoms, 81 k-points, 4 steps) to 11 min (30 atoms, 27 k-points, 7 steps) on 16 vCPUs, summing to 22 min.", "r²SCAN single point, 3 runs (10 atoms): from 18 s (169 k-points, cell with vacuum) to 2.6 min (936 k-points) on 4 vCPUs (AMD EPYC), summing to 3.2 min.", "r²SCAN single point, 4 runs: from 29 s (10 atoms, 1,170 k-points) to 4.6 min (30 atoms, 52 k-points, cell with vacuum) on 16 vCPUs, summing to 7.9 min.", "Together these used 9.5 vCPU-hours.", "These runs were for 4 cuts of its faces together."]}}